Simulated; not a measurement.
{"step": "H in the O vacancy → the vacancy + H on a nearby anion, in a cell of charge +1", "site": "a vacancy of O", "place": "4.8 Å into the amorphous HfO₂ from interface 1, the Ga face, (0001), of GaN under HfO₂", "stack": "HfO₂ on GaN(0001)", "series": ["the step H in the O vacancy → the vacancy + H on a nearby anion, in a cell of charge +1, at the O vacancy of amorphous HfO₂ in a stack of HfO₂ on GaN(0001), by its depth at interface 1, the Ga face, (0001), of GaN under HfO₂"], "model": "The clean cell has 263 atoms and is 11.5 × 11.5 Å in the plane. It repeats 13 Å of GaN and 10 Å of amorphous HfO₂, with no vacuum. The cell is a periodic stack of 13 Å of GaN(0001), at its own r²SCAN lattice in the plane, and 10 Å of amorphous HfO₂, of about 9.7 g/cm³. The channel's two faces have 14 Ga–O, 12 N–Hf, 3 N–H and 1 Ga–H bonds. The film has just enough oxygen to close every shell. The learned potentials NEP89 and PET-MAD melted the film and cooled it over about 110 ps, with restraints that kept the faces' chosen bonds, the layers and a small dipole, and kept it from crystallising. It was chosen from several such quenches for a clean gap and a weak field in the channel, in r²SCAN. r²SCAN made and undid 12 defects in it, to let it settle, and relaxed its atoms and its period. A real interface has many local structures, and this is only one model.", "method": "Plane-wave PAW DFT in our DFT code, with waves that fade out about a cutoff of 510 eV and end at 561, the one k-point (¼, ¼, ¼) and 0.01 eV of Gaussian smearing. A model of springs sketched routes for this step, with its possible partners and the sides from which they meet. A learned potential followed those, and proposed 4 routes. The meta-GGA r²SCAN took a single point at each one's top, and relaxed the ends of the lowest 3, with all atoms free in a fixed lattice. It ran a climbing-image nudged elastic band of five inner images on 1 of them. The screened hybrid HSE06 then relaxed that route's ends and band again. The values in the double range-separated hybrid HISS are single points on HSE06's structures. A charge's periodic images are removed by this study's own solution of Komsa and Pasquarello's model for layered dielectrics. A band edge is the bulk's in the same functional, lined up by the potential in its layer. Every functional's start, top and end were solved with a search for lower electronic states. This is one step at one site of one model, and another mechanism can be lower. The energies have no vibrations, tunnelling or temperature.", "known_errors": "Against 10 measured activation energies of H₂'s reaction with dangling bonds and of the H's loss, with zero-point terms, HSE06 was 0.35 eV off on average (16% of their size). That missed our marks, but beat predicting no change between like cases. The others' mean misses were: HISS 0.36 eV (17%), r²SCAN 0.39 eV (18%). At the Si and Ge of a channel, its barriers counted from H₂ in the gas were on average 0.33 eV too low (21%), and its energies to free an H atom 0.48 eV too high (18%). Some of the measured barriers count from H₂ dissolved in the oxide, which could move that first error by 0.1 eV (6%) either way. Those are all in Si, SiGe, SiC or SiO₂, and no other material's, passivant's or step's energy was checked. In 162 cases drawn at random, a wider search from another seed found a top over 0.1 eV lower in r²SCAN for 11, by up to 1.05 eV (65% of its barrier). In 124 cases, VASP's r²SCAN barrier on the same structures differed by 0.01 eV on average (0.9%).", "notes": ["In HSE06 and r²SCAN the top still has the end's bonds unstretched. They change between other images, where a top of their own wasn't climbed, and could be higher."], "conventions": "The reaction energy is the end's less the start's. Each is this route's own local minimum, with the reactants or the products side by side, and their lowest form can lie well under it. Atoms keep their numbers in the clean stack, but for added ones and the site's own H, which follow those, and z runs across the layers. Each near atom is given in one periodic image, so a bond may cross the cell's edge. An IAO charge is an atom's charge in our DFT code's intrinsic atomic orbitals. This thin cell's gap is wider than the bulk's, so it can hold a carrier on atoms that it would leave in a thick layer.", "bonds_in_HSE06": {"broken": ["Hf172–H264", "Hf178–H264", "Hf185–H264"], "formed": ["O248–H264"]}, "barrier_eV": {"HSE06": 2.6, "HISS": 2.67, "r²SCAN": 2.76}, "reverse_barrier_eV": {"HSE06": 0.55, "HISS": 0.5, "r²SCAN": 0.6}, "reaction_energy_eV": {"HSE06": 2.05, "HISS": 2.17, "r²SCAN": 2.17}, "agreement_of_the_functionals": {"spread_of_the_barrier": "0.16 eV, or 6% of HSE06's barrier", "all_give_the_reaction_energy_one_sign": true}, "paths": {"HSE06": {"distance_along_it_angstrom": [0.0, 1.66, 3.08, 4.62, 6.18, 7.72, 9.44], "uncorrected_energy_eV": [0.0, 0.13, 0.39, 0.63, 2.61, 2.21, 2.07], "lengths_angstrom": {"Hf172–H264": [2.03, 2.03, 2.45, 2.77, 3.99, 4.92, 4.96], "Hf178–H264": [2.05, 2.07, 1.99, 2.01, 2.38, 2.57, 2.56], "Hf185–H264": [2.09, 2.15, 3.04, 3.23, 4.58, 5.21, 5.29], "O248–H264": [2.55, 2.55, 2.19, 2.16, 0.97, 0.97, 0.97]}}, "r²SCAN": {"distance_along_it_angstrom": [0.0, 1.52, 3.09, 4.65, 6.14, 7.79, 9.47], "uncorrected_energy_eV": [0.0, 0.08, 0.45, 0.77, 2.77, 2.26, 2.17], "lengths_angstrom": {"Hf172–H264": [2.01, 2.03, 2.39, 2.85, 3.98, 4.9, 4.91], "Hf178–H264": [2.04, 2.08, 1.97, 1.99, 2.4, 2.59, 2.58], "Hf185–H264": [2.08, 2.08, 2.98, 3.29, 4.55, 5.21, 5.26], "O248–H264": [2.52, 2.55, 2.21, 2.14, 0.98, 0.97, 0.97]}}}, "hydrogen's_vibrations_in_r²SCAN": {"moving_atoms_with_all_others_held": ["H264"], "harmonic_modes_per_cm": {"start": [1067, 1139, 1629], "top": ["505i", 903, 3333], "end": [795, 990, 3455]}, "zero_point_energy_to_add_eV": {"barrier": {"H": 0.025, "D": 0.018}, "reverse_barrier": {"H": -0.062, "D": -0.044}, "reaction_energy": {"H": 0.087, "D": 0.062}}}, "rates": {"about": "Estimates as (kT/h) exp(−barrier/kT), with any zero-point term above, and with no entropy or tunnelling. They are for atoms that already lie as at that end, so the supply of a reactant isn't in them. A barrier under 0.15 eV has none, nor has a path with no top between its ends, or an end that is held or that lies over a dip. The isotope ratio is from the harmonic partition functions of the modes above. An error of 0.1 eV is a factor of 18 at 125 °C, and of 6 at 400 °C.", "forward at 125 °C": {"log10_per_second": {"HSE06": -20.3, "HISS": -21.2, "r²SCAN": -22.3}, "spread_in_decades": 2.0, "rate_over_that_with_D_for_every_moving_H": 0.8}, "forward at 400 °C": {"log10_per_second": {"HSE06": -6.5, "HISS": -7.0, "r²SCAN": -7.7}, "spread_in_decades": 1.2, "rate_over_that_with_D_for_every_moving_H": 1.0}, "reverse at 125 °C": {"log10_per_second": {"HSE06": 6.7, "HISS": 7.4, "r²SCAN": 6.1}, "spread_in_decades": 1.3, "rate_over_that_with_D_for_every_moving_H": 1.8}, "reverse at 400 °C": {"log10_per_second": {"HSE06": 9.5, "HISS": 9.9, "r²SCAN": 9.1}, "spread_in_decades": 0.8, "rate_over_that_with_D_for_every_moving_H": 1.6}}, "electrons_in_HSE06": {"gap of GaN, eV": 3.21, "start": {"iao_charges": {"H264": -0.29, "Hf178": 1.44, "Hf172": 1.47, "Hf181": 1.53, "Hf185": 1.41, "O248": -0.73}, "localised orbitals over the valence edge of GaN": [{"eV": 4.52, "spin": "both", "filling": 0.0, "largest_shares": {"Hf181": 0.16, "Hf178": 0.09, "O248": 0.04, "H264": 0.04}}]}, "top": {"iao_charges": {"H264": 0.33, "Hf178": 1.25, "Hf172": 1.45, "Hf181": 1.29, "Hf185": 1.4, "O248": -0.74}, "localised orbitals over the valence edge of GaN": [{"eV": 2.47, "spin": "both", "filling": 1.0, "largest_shares": {"Hf178": 0.21, "Hf181": 0.16, "H264": 0.14, "Hf172": 0.06}}]}, "end": {"iao_charges": {"H264": 0.38, "Hf178": 1.12, "Hf172": 1.41, "Hf181": 1.35, "Hf185": 1.4, "O248": -0.7}, "localised orbitals over the valence edge of GaN": [{"eV": 2.33, "spin": "both", "filling": 1.0, "largest_shares": {"Hf178": 0.3, "Hf181": 0.13, "Hf172": 0.1, "O186": 0.06}}, {"eV": 4.37, "spin": "both", "filling": 0.0, "largest_shares": {"Hf178": 0.09, "Hf172": 0.09, "Hf185": 0.09, "Hf181": 0.07}}]}}, "ends_in_HSE06": {"start": [{"atom": "H264", "bonds_angstrom": {"Hf172": 2.026, "Hf178": 2.054, "Hf185": 2.093}, "bond_angles_degrees": [100.3, 103.5, 156.2]}, {"atom": "Hf178", "bonds_angstrom": {"O248": 1.928, "H264": 2.054, "O240": 2.056, "O205": 2.093, "O225": 2.198, "O186": 2.235, "O171": 2.607}}, {"atom": "Hf172", "bonds_angstrom": {"O164": 1.923, "H264": 2.026, "O241": 2.049, "O232": 2.07, "O180": 2.119, "O247": 2.139}}, {"atom": "Hf181", "bonds_angstrom": {"O209": 1.949, "O257": 2.002, "O247": 2.118, "O186": 2.15, "O229": 2.154, "O219": 2.499}}, {"atom": "Hf185", "bonds_angstrom": {"O171": 2.014, "O241": 2.056, "O235": 2.06, "O186": 2.077, "H264": 2.093, "O234": 2.106, "O179": 2.175}}, {"atom": "O248", "bonds_angstrom": {"Hf178": 1.928, "Hf263": 2.173, "Hf261": 2.255}, "bond_angles_degrees": [100.2, 105.3, 152.4]}], "end": [{"atom": "H264", "bonds_angstrom": {"O248": 0.97}}, {"atom": "Hf178", "bonds_angstrom": {"O240": 2.046, "O205": 2.075, "O171": 2.157, "O248": 2.207, "O186": 2.25, "O225": 2.504}}, {"atom": "Hf172", "bonds_angstrom": {"O164": 1.933, "O232": 2.049, "O241": 2.062, "O247": 2.1, "O180": 2.109}}, {"atom": "Hf181", "bonds_angstrom": {"O209": 1.984, "O257": 2.059, "O247": 2.071, "O186": 2.153, "O229": 2.254, "O219": 2.639}}, {"atom": "Hf185", "bonds_angstrom": {"O186": 2.009, "O235": 2.025, "O241": 2.044, "O171": 2.061, "O234": 2.083, "O179": 2.13}}, {"atom": "O248", "bonds_angstrom": {"H264": 0.97, "Hf263": 2.161, "Hf178": 2.207, "Hf261": 2.287}, "bond_angles_degrees": [99.6, 100.2, 103.2, 108.2, 121.0, 126.0]}]}, "near_atoms_in_HSE06_angstrom": {"start": {"H264": [1.89, 0.45, -1.97], "O248": [0.07, 0.46, -0.17], "O209": [-1.02, -1.91, -1.03], "Hf178": [1.98, 0.27, 0.08], "O205": [1.59, -1.59, 0.95], "Hf261": [-1.83, 0.12, -1.32], "Hf181": [0.73, -2.43, -1.71], "O256": [-1.54, 2.16, -0.82], "Hf263": [-0.48, 2.21, 0.99], "O190": [-2.64, -0.48, 0.52], "O169": [-0.52, -1.92, 2.54], "O225": [1.55, 0.66, 2.2], "O251": [-1.5, 1.11, 2.42], "Hf215": [-2.33, -0.96, 2.42], "O240": [2.25, 2.3, 0.29], "O186": [2.58, -1.49, -1.16], "O232": [-0.92, 0.96, -3.15], "Hf230": [1.51, -1.33, 2.98], "O247": [0.87, -1.18, -3.41], "O180": [1.31, 2.66, -2.55], "Hf172": [1.06, 0.93, -3.75], "O171": [3.94, 1.24, -1.33], "Hf185": [3.73, -0.39, -2.49], "Hf174": [3.14, 3.23, -1.57], "O237": [4.32, -0.04, 2.39], "O241": [3.06, 0.7, -4.1]}, "top, those over 0.1 Å from the start": {"H264": [0.0, 0.0, 0.0], "O248": [0.26, 0.62, 0.7], "O209": [-1.08, -1.58, -1.05], "Hf178": [2.35, 0.36, 0.17], "O205": [1.61, -1.62, 0.86], "Hf261": [-2.06, 0.2, -1.54], "Hf181": [0.83, -1.95, -1.51], "O256": [-1.34, 2.08, -0.93], "Hf263": [-0.72, 2.4, 1.01], "O190": [-2.66, -0.16, 0.45], "O169": [-0.49, -1.79, 2.52], "O225": [2.13, 0.54, 2.35], "O251": [-1.61, 1.26, 2.51], "Hf215": [-2.27, -0.75, 2.29], "O240": [2.32, 2.41, 0.33], "O186": [2.9, -1.43, -1.07], "O232": [-0.92, 0.83, -3.27], "Hf230": [1.61, -1.36, 2.9], "O247": [1.3, -1.11, -3.37], "O171": [3.74, 1.22, -1.35], "Hf185": [3.74, -0.43, -2.6], "Hf174": [3.04, 3.31, -1.5], "O237": [4.77, -0.27, 1.54], "O241": [3.06, 0.83, -4.08]}, "end, those over 0.1 Å from the start": {"H264": [-0.21, -0.48, 0.87], "O248": [-0.15, 0.29, 0.29], "Hf178": [2.03, 0.32, -0.08], "O205": [1.64, -1.48, 0.88], "Hf181": [0.82, -2.17, -1.75], "O256": [-1.27, 2.12, -0.83], "Hf263": [-0.4, 2.3, 1.06], "O169": [-0.5, -1.76, 2.48], "O225": [1.48, 0.72, 2.33], "Hf215": [-2.37, -0.87, 2.47], "O240": [1.85, 2.32, 0.27], "O186": [2.78, -1.49, -1.2], "O247": [1.0, -1.18, -3.55], "O171": [3.62, 1.18, -1.27], "Hf185": [3.83, -0.43, -2.54]}}, "other_routes_in_r²SCAN": ["Its end relaxed to the start's bonds, or most of the way."], "run_times": ["r²SCAN relaxation in our DFT code (263 atoms): 176 s on 16 vCPUs (AMD EPYC).", "r²SCAN single point with a search for lower states in our DFT code, 4 runs (263 atoms): 182 to 804 s each on 32 vCPUs (AMD EPYC, AMD EPYC 9755, Intel Xeon).", "sketches of the reaction's routes from a model of springs: 3 s on 2 vCPUs (Intel Xeon).", "searches for saddles and their ends with a learned potential, and not DFT (263 atoms): 54 s on one shared H100.", "r²SCAN single point in our DFT code, 4 runs (263 atoms): 65 to 140 s each on 16 vCPUs (AMD EPYC, Intel Xeon).", "r²SCAN relaxation of a reaction's end in our DFT code, 6 runs (263 atoms): 149 to 493 s each on 16 vCPUs (AMD EPYC, Intel Xeon).", "r²SCAN elastic band in our DFT code (263 atoms): 4,021 s on 32 vCPUs (Intel Xeon).", "HSE06 relaxation in our DFT code (263 atoms): 33 s on one H200.", "HSE06 single point with a search for lower states in our DFT code (263 atoms): 1,140 s on 32 vCPUs (AMD EPYC).", "HSE06 relaxation of a reaction's end in our DFT code, 2 runs (263 atoms): 410 to 465 s each on 32 vCPUs (AMD EPYC, AMD EPYC 9755).", "HSE06 elastic band in our DFT code (263 atoms): 195 s on one H100.", "HSE06 single point with a search for lower states in our DFT code, 3 runs (263 atoms): 61 to 75 s each on one H100.", "HISS single point with a search for lower states in our DFT code, 3 runs (263 atoms): 77 to 97 s each on one H100.", "HISS single point with a search for lower states in our DFT code (263 atoms): 1,463 s on 32 vCPUs (AMD EPYC).", "r²SCAN displacements of hydrogen in our DFT code, 3 runs (263 atoms): 317 to 817 s each on 16 vCPUs (AMD EPYC, Intel Xeon)."]}